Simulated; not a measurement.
{"formula": "Rb2K2OsO4", "space_group": "C2/m", "property": "electric field gradients and quadrupole couplings", "method": {"name": "r²SCAN", "program": "dft", "known_error": "These runs use the DFT code's usual PAW data, as the ground state did."}, "notes": ["The gradients are for atoms at rest. Vzz is the tensor's principal value of largest size. A coupling is the size of eQVzz/h, for the isotope's tabulated quadrupole moment Q (Stone, IAEA, INDC(NDS)-0833, 2021).", "Spin–orbit coupling is left out, which can move the gradients at and beside Os. In our tests it moved some heavy elements' by next to nothing, and Bi's in Bi₂Se₃ by over half.", "We haven't compared a gradient at Os with measurement, so the known error doesn't cover it.", "The gradients are those of the magnetic state, whose order, uneven filling of the orbitals or slight distortion can give a site a gradient or an asymmetry that the structure's symmetry forbids. Where it makes a site's atoms differ, the largest is given. An NQR line leaves out the hyperfine field of that order, which would split it.", "The gradient at Os depends on how its open d shell is filled, which spin–orbit coupling, left out here, can change. In our tests on four salts of Fe with nearly degenerate d orbitals, the splittings were mostly 1.6 to 3 times too large.", "The remaining notes are on the crystal's structure and ground state.", "The magnetic orders were compared without spin–orbit coupling, which is strong on Os, and can change which is lowest.", "r²SCAN can choose the wrong magnetic order, or give one to a crystal that really has none."], "caution": "The crystal's structure or ground state is in some doubt; see the notes after the results.", "structure": {"cell": {"a": 9.745, "b": 6.405, "c": 6.089, "beta": 108.2}, "sites": [["Rb", "4i", 0.3824, 0, 0.1604], ["K", "4i", 0.1952, 0, 0.5885], ["Os", "2a", 0, 0, 0], ["O", "8j", 0.1107, 0.2087, 0.1982]], "relaxed_in": "r²SCAN", "starting_structure": "a calculated one, made by putting other elements into a structure from the Materials Project or the Crystallography Open Database and relaxing it with the learned potential PET-OMat"}, "values": {"sites": {"Rb": {"Vzz_1e21_V_per_m2": 9.0, "asymmetry": 0.32, "isotope": "87Rb", "quadrupole_coupling_size_MHz": 29.1, "highest_NQR_line_MHz": 14.8}, "K": {"Vzz_1e21_V_per_m2": 3.48, "asymmetry": 0.69, "isotope": "39K", "quadrupole_coupling_size_MHz": 5.08, "highest_NQR_line_MHz": 2.74}, "Os": {"Vzz_1e21_V_per_m2": 31.0, "asymmetry": 0.05, "Vzz_axis": "at 89° to its shortest bond (to O)", "isotope": "189Os", "quadrupole_coupling_size_MHz": 644, "highest_NQR_line_MHz": 322}, "O": {"Vzz_1e21_V_per_m2": -2.23, "asymmetry": 0.27, "isotope": "17O", "quadrupole_coupling_size_MHz": 1.38, "highest_NQR_line_MHz": 0.409}}}, "ground_state": {"method": "r²SCAN", "program": "dft", "energy_above_hull_meV_per_atom": 3, "magnetic_order": "antiferromagnetic", "kind_of_order_is_decided_in_this_method": false}, "notes_on_the_results": {"notes": ["By Löwdin's projections in the DFT code, Os's d orbitals hold 6.07 electrons, and dxy + dx²−y² − (dxz + dyz)/2 − dz² is −1.19, with z along the axis of Vzz. These counts move charge from anions to cations, so they compare only between sites with like neighbours, and to about 0.03 electron. A positive imbalance makes Vzz more positive, but uneven p orbitals, which aren't counted, often outweigh it.", "The remaining notes are on the crystal's structure and ground state.", "The magnetic order is undecided, since the lowest states are too close to rank with confidence.", "The gap depends on the order: in r²SCAN and on the same k-points, another state, with a net moment of 2.0 μB per formula unit, has a gap that is 0.14 eV narrower.", "Without a U, the gap in r²SCAN of a compound with moments on an open d shell can be several times too narrow."]}, "run_times": {"this_property": ["r²SCAN single point with electric field gradients (18 atoms, 96 k-points, spin-polarised): 35 s on 16 vCPUs (Intel Xeon).", "r²SCAN single point (18 atoms, 96 k-points, spin-polarised): 63 s on 16 vCPUs (Intel Xeon).", "Together these used 26 vCPU-minutes."]}}